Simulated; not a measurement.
{"formula": "Sr2NbN3", "space_group": "C2/c", "property": "point defect", "of": {"defect": "Sr on Nb's site"}, "method": {"name": "r²SCAN supercell at one k-point, searched from several starting structures in PBEsol, corrected for its size, and set against HSE06's band edges", "program": "VASP 6.6.1, with our DFT code for the band edges and the permittivity, and pydefect 0.10.1 for the correction"}, "notes": ["Charges from +3 to −3 were calculated, in a supercell of 72 atoms whose images lie 10.6 Å apart. There, at one mean-value k-point, away from Γ, VASP relaxed 30 defect structures with PBEsol, and then, with r²SCAN, the best at each charge that the defect held. A relaxation stops, often at its first step in the second functional, once it is predicted to gain under 4 meV more in the first or 8 meV in the second, and that gain is counted. One that runs out of steps may have up to 50 meV left. The size correction (after Kumagai and Oba) uses a static permittivity of 13.2 to 16.3 by axis.", "This Sr has no valence electron left to give once the defect's charge is −3, so at +1 and +3 the further holes are on the host's atoms. Only the nearest neighbours are listed, so longer bonds may be left out.", "The remaining notes are on the crystal's structure and ground state.", "The gap in r²SCAN is typically 20 to 30% too narrow, by our tests."], "caution": "Some of these results are doubtful; see the notes after them.", "values": {"stable_charges": null, "transition_levels": null}, "structure": {"cell": {"a": 6.022, "b": 11.237, "c": 12.567, "beta": 92.53}, "sites": [["Sr", "8f", 0.2301, 0.1157, 0.4227], ["Sr", "8f", 0.2414, 0.2017, 0.8578], ["Nb", "8f", 0.2333, 0.4987, 0.3368], ["N", "4e", 0, 0.5874, 0.25], ["N", "4e", 0, 0.998, 0.25], ["N", "8f", 0.1669, 0.338, 0.3749], ["N", "8f", 0.2097, 0.0929, 0.0406]], "relaxed_in": "r²SCAN", "starting_structure": "a calculated one from the Materials Project"}, "ground_state": {"method": "r²SCAN", "program": "our DFT code", "energy_above_hull_meV_per_atom": 0, "magnetic_order": "none"}, "notes_on_the_results": {"notes": ["The band edges are HSE06's, by our DFT code, 3.4 eV apart. Aligned by the mean electrostatic potential, HSE06's valence-band top lies 0.47 eV below r²SCAN's, and its conduction-band bottom 0.20 eV above r²SCAN's, whose gap is 2.68 eV with the supercell's settings. Unless it is said below, a deep level stays put while those edges move, so its depth changes by that edge's shift.", "The defect's levels aren't settled, since at a charge of −1 a run didn't finish or didn't settle.", "The study goes on without counting those runs of the defect, so none of the numbers below is settled. As the Fermi level rises through the gap, the defect's charge goes from +3 to +2, then +1, then 0, then −3. (+3/+2) lies 0.21 eV above the valence-band top and 3.15 eV below the conduction-band bottom. (+2/+1) lies 1.53 eV above the valence-band top and 1.83 eV below the conduction-band bottom. (+1/0) lies 1.63 eV above the valence-band top and 1.73 eV below the conduction-band bottom. (0/−3) lies 2.31 eV above the valence-band top and 1.05 eV below the conduction-band bottom. It takes more than one electron at once, but there the charge −1 lies 0.06 eV higher and −2 lies 0.04 eV higher, so near that a negative U isn't shown.", "At a charge of −3, it has 4 N at 2.34 to 2.41 Å, where Nb had 4 N at 1.89 to 2.01 Å. At a charge of 0, with one unpaired electron and 76% of the atoms' spin on two N, it has 5 N at 2.37 to 2.81 Å, where Nb had 4 N at 1.89 to 2.01 Å, and lies 0.6 Å off the site, and one N atom has moved 2.9 Å off its site, and two N have formed a bond of 1.27 Å. At a charge of +1, it has 5 N at 2.38 to 2.75 Å, where Nb had 4 N at 1.89 to 2.01 Å, and lies 0.6 Å off the site, and one N atom has moved 2.9 Å off its site, and two N have formed a bond of 1.24 Å. At a charge of +2, with one unpaired electron and 81% of the atoms' spin on two N, it has 5 N at 2.38 to 2.71 Å, where Nb had 4 N at 1.89 to 2.01 Å, and lies 0.6 Å off the site, and one N atom has moved 3.1 Å off its site, and two N have formed a bond of 1.19 Å. At a charge of +3, it has 5 N at 2.40 to 2.74 Å, where Nb had 4 N at 1.89 to 2.01 Å, and lies 0.6 Å off the site, and 2 N atoms have moved 2.1 to 2.3 Å off their sites, and two N have formed a bond of 1.34 Å.", "Formation energy, not settled: 2.94 eV with the Fermi level in mid-gap (−0.42 eV at the valence-band top and −0.20 eV at the conduction-band bottom), under the conditions of growth that favour the defect most, with chemical potentials, counted from the elements at 0 K, of −0.74 eV for Sr and −3.18 eV for Nb, in equilibrium with N₂ gas at 1000 K and 1 bar and solid Sr₅NbN₅ from the Materials Project. Under the conditions that favour it least, it costs 2.32 eV more. Where the energy is below zero, the defect would form until it had moved the Fermi level.", "At a charge of +1 the defect can capture an electron from the conduction-band bottom, which frees 1.73 eV. Its luminescence isn't settled, since its levels aren't, so these numbers are only for information. The atoms then move, by 2.8 amu^½ Å in mass-weighted distance, and give 0.51 eV to phonons, so the emission peaks at 1.23 eV. Of that relaxation, 0.18 eV is the correction for the cell's size, mostly for the ions' polarisation beyond it. The motion and its forces are only those within the cell. By the forces that set off that motion, the phonons' mean energy is 61 meV, and so the Huang–Rhys factor is 8.4. That makes the band 0.41 eV wide at half its height in the cold, and 0.45 eV at 300 K. The two states' parabolas cross 0.74 eV up, which is the classical barrier to capture without light. Any error in HSE06's gap passes into these energies.", "At a charge of −1 at least one starting structure didn't settle, or rearranged the whole cell, and is left out. That near the valence-band top, and at so high a charge, (+3/+2) may not lie in the gap at all, given the error of the correction for the cell's size.", "The remaining notes are on the crystal's structure and ground state.", "Learned potentials relaxed some other structures of this formula and put them higher, and DFT didn't calculate them, so one may still be lower."], "on_the_method": {"known_error": "This sort of defect wasn't checked systematically, but donors' levels deeper than 0.1 eV were 0.4 eV from measured ones on average, and anion vacancies' 0.6 eV; formation energies were 0.5 eV off for Schottky and Frenkel pairs, nearly all in halides, and a like calculation of neutral oxygen vacancies was 0.8 eV off."}}, "run_times": {"this_property": ["Our DFT code, r²SCAN single point (24 atoms, 24 k-points): 12 s on 4 vCPUs (AMD EPYC).", "Our DFT code, HSE06 single point with band energies (24 atoms, 24 k-points, bands at 6 k-points): 3.8 min on 16 vCPUs (AMD EPYC).", "Our DFT code, r²SCAN single point with band energies (24 atoms, 50 k-points, bands at 4 k-points): 10 s on 16 vCPUs (AMD EPYC).", "Our DFT code, r²SCAN DFPT Γ-point phonons, permittivity and Born charges with their ground state (24 atoms, 40 k-points, further k-points of its own for the field's response): 2.0 min on 16 vCPUs (AMD EPYC).", "pydefect, finite-size charge corrections, 33 runs: 2 to 4 s each on 4 vCPUs, summing to 80 s.", "Its runs, timed or not, include those on the perfect crystal, and any on an element, but not those behind its hull of competing phases."]}}